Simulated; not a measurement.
{"formula": "SrMgAg4Sn2", "space_group": "R-3m", "property": "Mössbauer parameters", "of": {"nucleus": "119Sn"}, "method": {"name": "r²SCAN", "program": "dft", "known_error": "In our tests its isomer shifts missed 27 measured ones by 0.12 mm/s on average, and its splittings were typically a quarter off, and too large for tin(II)."}, "notes": ["The parameters are for atoms at rest. Velocities are for the γ ray of 23.87 keV. The splitting has the sign of eQVzz, for the excited level's tabulated quadrupole moment Q of −132 mb (Stone, IAEA, INDC(NDS)-0833, 2021).", "The isomer shift is against CaSnO₃ or SnO₂, from the density at the nucleus by a straight line that is fitted to the measured shifts of 27 sites. How well it ranks similar crystals hasn't been tested.", "Spin–orbit coupling is left out, which can move the gradients at and beside Sn. In our tests it moved some heavy elements' by next to nothing, and Bi's in Bi₂Se₃ by over half."], "values": {"sites": {"Sn": {"isomer_shift_mm_per_s": 1.93, "quadrupole_splitting_mm_per_s": -0.41, "Vzz_1e21_V_per_m2": 4.99, "asymmetry": 0, "Vzz_axis": "along c (towards a neighbouring Ag)"}}}, "structure": {"cell": {"a": 4.754, "c": 27.508}, "sites": [["Sr", "3a", 0, 0, 0], ["Mg", "3b", 0, 0, 0.5], ["Ag", "6c", 0, 0, 0.1389], ["Ag", "6c", 0, 0, 0.4029], ["Sn", "6c", 0, 0, 0.2475]], "relaxed_in": "r²SCAN", "starting_structure": "a calculated one from the Alexandria database"}, "ground_state": {"method": "r²SCAN", "program": "dft", "energy_above_hull_meV_per_atom": 92, "magnetic_order": "none"}, "notes_on_the_results": {"notes": ["By Löwdin's projections, Sn's valence shell holds 1.53 s and 3.47 p electrons, of which the p orbital along the axis of Vzz holds 1.16 electrons, and the two across it 1.16 each on average. These counts move charge from anions to cations, so they compare only between sites with like neighbours, and to about 0.03 electron. In our tests an imbalance of under 0.2 electron followed the gradient poorly. In a few test crystals an s electron was worth about +3.6 mm/s of shift, and a p electron −0.4."]}, "run_times": {"this_property": ["r²SCAN single point with electric field gradients, 2 runs (8 atoms): 7 s (1,323 k-points) and 17 s (2,704 k-points) on 16 vCPUs (AMD EPYC).", "r²SCAN single point (8 atoms, 578 k-points): 26 s on 4 vCPUs (AMD EPYC).", "Together these used 8.1 vCPU-minutes."]}}